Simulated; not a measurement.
{"material": "amorphous Si₄₀Hf₃₁Zr₂₉ oxide", "family": "amorphous high-κ oxides", "design": {"base": "Hf", "second": "Zr", "second_percent": 29, "third": "Si", "third_percent": 40, "fourth": null, "fourth_percent": 0, "nitrogen": 0}, "nominal_atomic_percent": {"Hf": 10.33, "O": 66.67, "Si": 13.33, "Zr": 9.67}, "method": "One cell of this glass, which learned potentials quenched from the melt and DFT then relaxed. One cell's values scatter about the glass's. Springs kept the hot anions from pairing. So fast a quench leaves more disorder than a real glass has, and the composition may really crystallise or unmix. VASP then calculated the cells in r²SCAN+rVV10 at one k-point, without spin. A cell counts as relaxed if no force is over 0.15 eV/Å. A learned potential proposes how the ions follow a strain or a field, and directions in which it slides are pinned. That can leave one cell's modulus a fifth too high. The moduli are Voigt's averages, an upper bound. Neighbours are counted within 1.32 times the cation's usual distance to its three nearest anions, and their means are over the cations. The mean bond length averages each kind of bond's median. The formation energy is from the elements' crystals and molecules, whose runs had their own cutoff and k-meshes, with no correction. The electrons' responses are plain r²SCAN's. The spectrum is of independent electrons on a finer mesh, with the empty bands raised by HSE06's shift. Tauc's line is fitted where α is 30,000 to 200,000 per cm, and no gap is given where it ends well below the cells' lowest transitions. The index is at 633 nm, from ε∞ in a finite field, with that spectrum's dispersion.", "check_against_measurements": {"summary": "Against measurements on dense films and bulk glasses of oxides and oxynitrides, this method's mean error, and its root-mean-square error in a change, were: density 1% low and 5% (45 cases); Young's modulus 18% low and 21% (29 cases); index 1% high and 3% (34 cases); dielectric constant κ 3% low and 37% (76 cases); Tauc gap 13% low and 23% (31 cases, and 1 with no value). Over amorphous materials of all sorts, they were 1% high and 2% for 50 bond lengths, and 1% high and 13% for 53 coordination numbers. No formation energy or thermal conductivity was compared.", "properties": {"density": {"bar": "met", "least_change_taken_as_resolved": "12%"}, "Young's modulus": {"bar": "missed, with an error in a change of 21% (23% among films), against a bar of 11% and 64% for predicting no change", "least_change_taken_as_resolved": "26%"}, "refractive index": {"bar": "missed, with an error in a change of 4.1% among films, against a bar of 3.5% and 19% for predicting no change", "least_change_taken_as_resolved": "7%"}, "dielectric constant κ": {"bar": "missed, with an error in a change of 37% (45% among films), against a bar of 15% and 90% for predicting no change", "least_change_taken_as_resolved": "57%"}, "Tauc gap": {"bar": "missed, with an error in a change of 23%, against a bar of 9% and 39% for predicting no change", "least_change_taken_as_resolved": "26%"}, "mean bond length": {"bar": "missed, with an error in a change of 2.7% among films, against a bar of 2% and 22% for predicting no change", "least_change_taken_as_resolved": "4%"}, "mean coordination number": {"bar": "missed, with an error in a change of 13% (15% among films), against a bar of 10% and 69% for predicting no change", "least_change_taken_as_resolved": "17%"}}}, "atoms_in_the_cell": {"Hf": 11, "O": 66, "Si": 13, "Zr": 9}, "density_g_per_cm3": 5.474, "youngs_modulus_gpa": 108.897, "mean_coordination": 5.273, "mean_bond_length_angstrom": 1.96, "formation_energy_ev_per_atom": -3.374, "static_dielectric_constant": 12.273, "refractive_index": 1.881, "tauc_gap_ev": 5.651, "bulk_modulus_gpa": 72.938, "shear_modulus_gpa": 43.518, "electronic_dielectric_constant": 3.45, "hse06_gap_between_levels_at_gamma_ev": 5.386, "failures": [], "structure_from_the_learned_potential": {"cubic_cell_side_angstrom": 10.882, "positions_angstrom": {"Hf": [[1.66, 7.071, 1.296], [0.271, 7.862, 9.327], [8.227, 6.315, 0.994], [0.022, 4.842, 10.293], [5.164, 4.629, 0.495], [2.216, 10.528, 8.612], [7.725, 9.627, 0.899], [9.382, 7.96, 3.872], [3.343, 6.835, 8.435], [1.259, 1.037, 5.948], [9.064, 2.104, 6.906]], "O": [[8.396, 6.704, 4.958], [1.352, 10.552, 2.209], [6.983, 7.77, 0.063], [8.644, 0.538, 8.135], [6.771, 3.41, 10.705], [0.793, 5.165, 1.329], [8.4, 3.154, 8.561], [5.477, 2.35, 4.201], [2.52, 0.537, 10.379], [7.697, 5.596, 9.739], [6.025, 0.384, 6.423], [1.199, 5.952, 3.5], [4.495, 1.534, 1.535], [6.534, 5.486, 1.581], [7.77, 9.654, 9.702], [2.643, 3.828, 4.562], [5.948, 4.18, 8.389], [3.737, 8.07, 6.86], [0.181, 8.222, 2.544], [10.635, 8.376, 5.565], [8.138, 8.136, 2.235], [0.973, 8.769, 0.29], [0.76, 5.281, 5.862], [9.108, 4.492, 6.28], [0.03, 2.91, 6.751], [7.481, 8.997, 7.145], [2.951, 6.461, 5.222], [5.509, 7.922, 8.657], [3.996, 10.105, 2.506], [4.035, 3.323, 9.939], [1.922, 1.381, 7.787], [7.924, 0.894, 0.032], [1.792, 2.359, 2.17], [0.302, 9.744, 8.612], [2.84, 0.819, 4.225], [8.57, 9.727, 4.688], [10.247, 0.464, 6.378], [7.217, 6.189, 7.186], [9.489, 7.844, 8.184], [1.598, 6.37, 10.202], [5.555, 10.01, 0.453], [7.841, 1.973, 5.27], [9.9, 6.84, 10.679], [4.499, 6.123, 10.222], [6.61, 10.871, 2.478], [5.731, 9.229, 4.882], [4.448, 2.367, 7.447], [6.23, 1.043, 8.959], [3.52, 7.487, 1.407], [3.188, 8.603, 9.617], [10.68, 5.118, 8.335], [1.048, 3.188, 10.29], [7.588, 3.002, 2.868], [9.677, 10.054, 1.183], [3.468, 4.9, 7.855], [1.493, 7.343, 7.778], [2.318, 9.008, 4.07], [4.255, 10.582, 7.957], [9.532, 6.038, 2.694], [9.242, 4.33, 0.554], [10.095, 1.825, 1.71], [6.89, 4.485, 5.064], [3.839, 3.996, 1.791], [1.89, 10.09, 6.47], [10.668, 3.706, 3.365], [0.292, 1.386, 4.183]], "Si": [[0.253, 9.546, 1.553], [7.291, 4.077, 9.276], [10.664, 4.523, 6.857], [4.398, 3.714, 8.376], [2.595, 10.354, 3.288], [5.217, 0.987, 7.697], [7.645, 0.367, 9.388], [5.104, 0.061, 1.713], [6.944, 3.038, 4.35], [10.861, 5.141, 2.733], [0.285, 2.215, 2.844], [2.003, 5.283, 4.811], [7.853, 5.527, 5.89]], "Zr": [[3.655, 2.644, 3.31], [8.373, 2.613, 1.13], [2.598, 2.311, 0.198], [9.496, 9.491, 6.922], [5.419, 9.132, 6.864], [1.877, 8.133, 5.79], [7.518, 7.488, 8.753], [6.875, 10.723, 4.569], [4.727, 8.124, 10.793]]}}, "structure_relaxed_by_dft": {"cubic_cell_side_angstrom": 10.845, "positions_angstrom": {"Hf": [[1.666, 7.029, 1.311], [0.26, 7.811, 9.287], [8.189, 6.297, 1.019], [0.001, 4.809, 10.257], [5.129, 4.609, 0.495], [2.209, 10.467, 8.604], [7.702, 9.599, 0.899], [9.359, 7.951, 3.873], [3.333, 6.802, 8.415], [1.293, 1.055, 5.939], [9.069, 2.111, 6.887]], "O": [[8.352, 6.7, 4.952], [1.364, 10.52, 2.186], [6.949, 7.748, 0.085], [8.605, 0.531, 8.084], [6.731, 3.38, 10.678], [0.771, 5.131, 1.313], [8.398, 3.149, 8.557], [5.469, 2.306, 4.196], [2.513, 0.503, 10.379], [7.645, 5.578, 9.731], [6.007, 0.382, 6.395], [1.225, 5.922, 3.459], [4.483, 1.561, 1.512], [6.497, 5.459, 1.585], [7.754, 9.608, 9.662], [2.603, 3.781, 4.587], [5.924, 4.145, 8.355], [3.736, 8.024, 6.835], [0.182, 8.197, 2.537], [10.613, 8.356, 5.534], [8.107, 8.122, 2.243], [0.977, 8.715, 0.28], [0.741, 5.322, 5.82], [9.07, 4.487, 6.262], [0.07, 2.939, 6.731], [7.452, 8.968, 7.12], [2.979, 6.431, 5.187], [5.488, 7.911, 8.648], [4.008, 10.082, 2.478], [4.002, 3.31, 9.9], [1.925, 1.373, 7.797], [7.907, 0.882, 0.019], [1.783, 2.352, 2.17], [0.285, 9.701, 8.581], [2.848, 0.808, 4.212], [8.553, 9.717, 4.688], [10.249, 0.488, 6.385], [7.166, 6.175, 7.179], [9.456, 7.803, 8.128], [1.584, 6.329, 10.17], [5.542, 10.007, 0.407], [7.827, 1.977, 5.273], [9.839, 6.815, 10.641], [4.481, 6.098, 10.175], [6.606, 0.014, 2.439], [5.718, 9.217, 4.837], [4.418, 2.352, 7.397], [6.2, 1.042, 8.929], [3.526, 7.45, 1.397], [3.162, 8.579, 9.581], [10.642, 5.158, 8.302], [1.002, 3.143, 10.238], [7.57, 3.013, 2.873], [9.655, 10.021, 1.157], [3.437, 4.877, 7.805], [1.491, 7.322, 7.742], [2.331, 8.961, 4.035], [4.235, 10.532, 7.934], [9.501, 6.022, 2.706], [9.198, 4.316, 0.571], [10.056, 1.805, 1.705], [6.834, 4.476, 5.064], [3.795, 4.007, 1.801], [1.9, 10.057, 6.45], [10.631, 3.683, 3.377], [0.286, 1.343, 4.177]], "Si": [[0.265, 9.51, 1.533], [7.261, 4.058, 9.254], [10.63, 4.547, 6.829], [4.37, 3.693, 8.333], [2.604, 10.313, 3.263], [5.19, 0.975, 7.664], [7.615, 0.357, 9.344], [5.102, 0.087, 1.675], [6.922, 3.031, 4.353], [10.82, 5.11, 2.728], [0.278, 2.188, 2.847], [2.01, 5.265, 4.795], [7.805, 5.52, 5.878]], "Zr": [[3.641, 2.642, 3.307], [8.334, 2.593, 1.13], [2.564, 2.292, 0.192], [9.469, 9.478, 6.9], [5.408, 9.091, 6.825], [1.881, 8.103, 5.766], [7.505, 7.467, 8.74], [6.857, 10.72, 4.542], [4.722, 8.112, 10.75]]}}, "run_times": ["melt and quench on the learned potential PET-MAD-S 1.6 (with VASP's single points, to correct its pressure), 6 runs (96 to 102 atoms): 5,330 to 8,624 s each on 4 vCPUs (AMD EPYC).", "r²SCAN+rVV10 relaxation in VASP, 6 runs (96 to 102 atoms): 394 to 702 s each on 16 vCPUs (AMD EPYC).", "r²SCAN response to a field in VASP, 4 runs (96 to 99 atoms): 677 to 2,765 s each on 16 vCPUs (AMD EPYC, Intel Xeon).", "r²SCAN+rVV10 force constants in VASP, 4 runs (96 to 99 atoms): 573 to 814 s each on 16 vCPUs (AMD EPYC, Intel Xeon).", "r²SCAN+rVV10 elastic constants in VASP, 6 runs (96 to 102 atoms): 546 to 1,934 s each on 16 vCPUs (AMD EPYC, Intel Xeon).", "HSE06 levels in VASP, 4 runs (96 to 99 atoms): 173 to 276 s each on 16 vCPUs (AMD EPYC, Intel Xeon).", "r²SCAN optical spectrum in VASP, 4 runs (96 to 99 atoms): 380 to 894 s each on 16 vCPUs (AMD EPYC, Intel Xeon)."]}